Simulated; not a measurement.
{"formula": "Ta2MoO6", "space_group": "P-31m", "property": "electronic permittivity and Born charges", "method": {"name": "HSE06 perturbation theory, with the ions held, on the structure from r²SCAN+U (U = 2.7 eV on Mo), in its magnetic order and averaged over that order's domains", "program": "dft", "known_error": "In our tests of HSE06 on 15 magnetic insulators, beside four in which it gave no value or didn't finish, the electronic permittivity was typically 6% from the measured one, and no crystal's mean error was much over 10%, except in two compounds of Eu, whose values were 20 and 51% too high, but no tested crystal had a moment on a 4d or 5d metal."}, "notes": ["The indices and the reflectance, at normal incidence, hold well below the gap and above the vibrations, and the polarisability is by Clausius and Mossotti's relation. A single permittivity is a mean over directions, and the single index and the reflectance follow from the mean electronic permittivity. The principal indices are listed lowest first, and the birefringence is their spread.", "Tensors have x along a and y in the plane of a and b, and a Born tensor is that of the atom at its site's listed position, with a row for each direction of the field.", "The structure's stability wasn't tested in HSE06.", "The values leave out spin–orbit coupling.", "The remaining notes are on the crystal's structure and ground state.", "The gap in r²SCAN+U may be too narrow, but a U on Mo or W can also open a gap in a crystal that is really a metal.", "r²SCAN+U can choose the wrong magnetic order, or give one to a crystal that really has none."], "caution": "Some of these results are doubtful; see the notes after them.", "values": {"electronic_permittivity": 6.94, "refractive_index": 2.63, "principal_refractive_indices": [2.338, 2.771, 2.771], "birefringence": 0.433, "reflectance_below_the_gap": 0.202, "electronic_polarisability_Å3_per_formula_unit": 17.0, "electronic_permittivity_tensor": [[7.68, 0, 0], [0, 7.68, 0], [0, 0, 5.47]], "born_charges_e": [{"site": "Ta", "mean": 5.45, "tensor": [[6.14, 0, 0], [0, 6.14, 0], [0, 0, 4.07]]}, {"site": "Mo", "mean": 3.95, "tensor": [[3.74, 0, 0], [0, 3.74, 0], [0, 0, 4.36]]}, {"site": "O", "mean": -2.47, "tensor": [[-2.45, 0, 1.25], [0, -2.89, 0], [1.3, 0, -2.08]]}]}, "structure": {"cell": {"a": 5.174, "c": 4.626}, "sites": [["Ta", "2c", "1/3", "2/3", 0], ["Mo", "1b", 0, 0, 0.5], ["O", "6k", 0.3443, 0, 0.2362]], "relaxed_in": "r²SCAN+U (U = 2.7 eV on Mo)", "starting_structure": "a calculated one from the Alexandria database"}, "ground_state": {"method": "r²SCAN+U", "program": "dft", "energy_above_hull_meV_per_atom": 143, "magnetic_order": "antiferromagnetic"}, "notes_on_the_results": {"notes": ["Those differ slightly, which adds to the error of any difference between the runs, and can by itself fail a check.", "The field's first k-mesh was too coarse, so HSE06's response is from a finer one.", "Where the gap without exact exchange is narrow or closed, as it is here, HSE06's electronic permittivity can be far off.", "The remaining notes are on the crystal's structure and ground state.", "Another structure of this formula, one built by analogy with a form of CrTa₂O₆, in space group P4_2/mnm, lies 64 meV per atom below the crystal.", "The lowest calculated mixture of competing phases rests on the fitted energy of Mo, with which that metal's compounds are usually off by 0.1 eV for each of its atoms, and seldom by over 0.3. Alloys and other metal-rich compounds of Mo are left out in r²SCAN+U, and one of them might lower the mixture.", "In its magnetic order, a distortion strains the crystal by up to 1.6% and shifts atoms by up to 0.08 Å, which is averaged out in the structure that is given."]}, "run_times": {"this_property": ["HSE06 single point (18 atoms, 40 k-points, spin-polarised): 2.8 min on 16 vCPUs (AMD EPYC).", "HSE06 DFPT permittivity and Born charges with their ground state (18 atoms, 40 k-points, spin-polarised): 18 min on 32 vCPUs (AMD EPYC).", "PBEsol+U single point, 4 runs (18 atoms, spin-polarised): from 12 s (48 k-points) to 38 s (36 k-points, light settings) on 4 vCPUs (AMD EPYC), summing to 78 s.", "PBEsol+U single point (18 atoms, 392 k-points, spin-polarised): 15 s on 16 vCPUs (AMD EPYC).", "PBEsol+U search for the lowest filling of the orbitals, 2 runs (18 atoms, 12 k-points, spin-polarised, light settings): 12 to 14 s each on 4 vCPUs (AMD EPYC).", "PBEsol+U single point with band energies, 3 runs (18 atoms, 392 k-points, spin-polarised): from 25 s (bands at 45 k-points) to 39 s (bands at 309 k-points) on 16 vCPUs (AMD EPYC), summing to 91 s.", "HSE06 DFPT permittivity and Born charges with their ground state (18 atoms, 162 k-points, further k-points of its own for the field's response, spin-polarised): 14 min on 32 vCPUs (AMD EPYC).", "Together these used 18 vCPU-hours."]}}